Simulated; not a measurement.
{"formula": "GaTiF6", "space_group": "P-1", "property": "dielectric response", "method": {"name": "r²SCAN+U (U = 1.4 eV on Ti) finite displacements for the vibrations and the Born charges, by forces and Berry phases, and HSE06 perturbation theory for the electronic permittivity, at 0 K, in its magnetic order", "program": "dft", "known_error": "In our tests of this method on magnetic insulators in which HSE06 gave a value, most of them with a U, the electronic permittivity was typically 5% from the measured one (12 crystals, whose mean errors reached 10%), and the static one typically 7% (15, many measured at room temperature, whose mean errors reached 21%)."}, "notes": ["Perturbation theory here doesn't take r²SCAN with spin, so the electronic permittivity is HSE06's, on the same structure.", "The indices and the reflectance, at normal incidence, hold well below the gap and above the vibrations, and the polarisability is by Clausius and Mossotti's relation. A single permittivity is a mean over directions, and the single index and the reflectance follow from the mean electronic permittivity. The principal indices are listed lowest first, and the birefringence is their spread.", "Tensors have x along a and y in the plane of a and b, and a Born tensor is that of the atom at its site's listed position, with a row for each direction of the field. An element's sites are numbered in the structure's order.", "The listed frequencies are harmonic, at Γ and transverse, with each degenerate set given once. Stability away from Γ wasn't calculated.", "The remaining notes are on the crystal's structure and ground state.", "In our tests on five chlorides and bromides, the gap in r²SCAN with a U was up to 1.5 eV too narrow. We have tested no fluoride, whose gap may be several eV too narrow.", "r²SCAN+U can choose the wrong magnetic order, or give one to a crystal that really has none.", "A U can give moments to a compound with one d electron that really has none, as it does the metal SrVO₃, and VO₂, whose ions really pair.", "With a U, an order of the d orbitals can distort a crystal far more than it really does."], "caution": "The crystal's structure or ground state is in some doubt; see the notes after the results.", "values": {"static_permittivity": 6.48, "electronic_permittivity": 2.23, "ionic_permittivity": 4.25, "refractive_index": 1.49, "principal_refractive_indices": [1.488, 1.492, 1.504], "birefringence": 0.016, "reflectance_below_the_gap": 0.039, "electronic_polarisability_Å3_per_formula_unit": 6.97, "static_permittivity_tensor": [[6.93, -0.24, 0.61], [-0.24, 5.86, -0.47], [0.61, -0.47, 6.65]], "electronic_permittivity_tensor": [[2.23, 0, 0.01], [0, 2.21, -0.01], [0.01, -0.01, 2.26]], "born_charges_e": [{"site": "Ga", "mean": 3.37, "tensor": [[3.34, -0.4, 0.02], [0.34, 3.3, -0.05], [0.04, -0.03, 3.49]]}, {"site": "Ti", "mean": 3.59, "tensor": [[3.63, 0.26, 0.16], [-0.33, 3.44, -0.12], [0.14, -0.13, 3.69]]}, {"site": "F1", "mean": -1.13, "tensor": [[-0.72, 0.09, 0.03], [0.06, -1.49, -0.64], [0.04, -0.63, -1.2]]}, {"site": "F2", "mean": -1.19, "tensor": [[-1.47, 0.36, -0.67], [0.34, -0.89, 0.34], [-0.66, 0.32, -1.22]]}, {"site": "F3", "mean": -1.15, "tensor": [[-1.3, -0.39, 0.55], [-0.41, -0.99, 0.39], [0.53, 0.39, -1.17]]}], "infrared_active_frequencies_cm-1": [172, 174, 209, 222, 235, 237, 373, 391, 400, 523, 530, 536], "permittivity_that_each_adds": [0.27, 0.46, 0.29, 0.68, 0.48, 0.59, 0.17, 0.16, 0.03, 0.37, 0.42, 0.31], "other_optical_frequencies_cm-1": [94, 121, 204, 243, 283, 306, 312, 455, 648], "highest_polar_longitudinal_frequency_cm-1": 691}, "structure": {"cell": {"a": 5.009, "b": 5.07, "c": 5.35, "alpha": 62.83, "beta": 62.18, "gamma": 60.85}, "sites": [["Ga", "1a", 0, 0, 0], ["Ti", "1h", 0.5, 0.5, 0.5], ["F", "2i", 0.1222, 0.7536, 0.7632], ["F", "2i", 0.2505, 0.6492, 0.2404], ["F", "2i", 0.3593, 0.1285, 0.7508]], "relaxed_in": "r²SCAN+U (U = 1.4 eV on Ti)", "starting_structure": "a calculated one, made by putting other elements into a structure from the Materials Project or the Crystallography Open Database and relaxing it with the learned potential PET-OMat"}, "ground_state": {"method": "r²SCAN+U", "program": "dft", "energy_above_hull_meV_per_atom": 0, "magnetic_order": "ferromagnetic", "kind_of_order_is_decided_in_this_method": false}, "notes_on_the_results": {"notes": ["Of the 4.25 that the ions add to the mean permittivity, 0.68 comes from the vibration at 222 cm⁻¹ (kinetic energy 68% F, 18% Ti and 14% Ga), 0.59 from that at 237 cm⁻¹ (55% F, 31% Ga and 14% Ti) and 0.48 from that at 235 cm⁻¹ (48% F, 29% Ga and 22% Ti). The lowest vibration that adds 0.1 or more is at 172 cm⁻¹ (93% F), and adds 0.27. The polar vibrations' mean frequency, weighted by what each adds and taken over inverse squares, is 245 cm⁻¹.", "The lowest optical vibration's kinetic energy is 100% F, and the highest one's 100% F.", "The structure's symmetry forbids piezoelectricity.", "For comparison, the crystal was relaxed again and calculated wholly in PBEsol, with a U of 4 eV on Ti. Its volume there is 3.3% larger. Its gap on the k-mesh is then 3.00 eV. That gives a mean electronic permittivity of 2.38 and a static one of 6.76, with the lowest vibration at 87 cm⁻¹. That relaxation, and any run in PBEsol with phonons or Berry phases, count in this record's times, but not in its values.", "The remaining notes are on the crystal's structure and ground state.", "The crystal's relaxation began in space group R-3 with 8 atoms in the primitive cell, and didn't keep that symmetry.", "The magnetic order is undecided, since the lowest states are too close to rank with confidence.", "The gap depends on the order: in r²SCAN+U and on the same k-points, another state, with opposed spins and no net moment, has a gap that is 0.10 eV wider."]}, "run_times": {"this_property": ["r²SCAN+U finite-difference Γ-point phonons with their ground state (8 atoms, 168 k-points, spin-polarised): 2.3 min on 16 vCPUs (AMD EPYC).", "r²SCAN+U single point with Berry-phase polarisation, 25 runs (8 atoms, 6×6×6 k-mesh, spin-polarised): 21 to 80 s each on 4 vCPUs, summing to 18 min.", "HSE06 single point (8 atoms, 48 k-points, spin-polarised): 97 s on 16 vCPUs (AMD EPYC).", "HSE06 DFPT permittivity and Born charges with their ground state (8 atoms, 48 k-points, further k-points of its own for the field's response, spin-polarised): 92 s on 16 vCPUs (AMD EPYC 9R45).", "PBEsol+U single point, 4 runs (8 atoms, spin-polarised): from 5 s (48 k-points, light settings) to 19 s (90 k-points) on 4 vCPUs (Intel Xeon), summing to 42 s.", "PBEsol+U search for the lowest filling of the orbitals, 2 runs (8 atoms, 3×3×3 k-mesh, spin-polarised, light settings): 4 to 20 s each on 4 vCPUs (Intel Xeon 6975P-C).", "PBEsol+U relaxation, 2 runs (8 atoms, spin-polarised): 46 s (90 k-points, 13 steps) and 55 s (392 k-points, 2 steps) on 4 vCPUs (Intel Xeon).", "PBEsol+U single point with band energies (8 atoms, 392 k-points, bands at 261 k-points, spin-polarised): 14 s on 16 vCPUs (AMD EPYC).", "PBEsol+U single point with band energies (8 atoms, 392 k-points, bands at 23 k-points, spin-polarised): 27 s on 4 vCPUs (Intel Xeon 6975P-C).", "PBEsol+U DFPT Γ-point phonons, permittivity and Born charges with their ground state (8 atoms, 168 k-points, spin-polarised): 4.1 min on 16 vCPUs (Intel Xeon).", "Together these used 4.0 vCPU-hours."]}}